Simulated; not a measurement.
{"formula": "ZrRh6In5", "space_group": "Cmmm", "property": "Bader charges", "method": {"name": "r²SCAN, with Bader's analysis of the density", "program": "our DFT code", "known_error": "In our tests on over 100 crystals, our DFT code's and VASP's mean charges of an element differed by 0.01 e in the median, and by about 0.3 e at most, in perchlorates, where our DFT code's match a calculation with all the electrons."}, "notes": ["Sites are numbered by element in the order of the structure's list, and are given only where an element's atoms differ by 0.05 e or more.", "A Bader charge is not an oxidation state: in a salt it's usually smaller, and in an alloy it also counts how the atoms share the space.", "Our own script averages the atoms' charges, and gives any maximum of the density on a bond between two like atoms of a non-metal or metalloid to those atoms.", "Electrons between the atoms, as in an electride, count as an atom's unless the density has a maximum there."], "structure": {"cell": {"a": 4.419, "b": 13.262, "c": 6.801}, "sites": [["Zr", "2a", 0, 0, 0], ["Rh", "4l", 0, 0.5, 0.2493], ["Rh", "8n", 0, 0.1663, 0.2494], ["In", "2d", 0, 0, 0.5], ["In", "4i", 0, 0.3335, 0], ["In", "4j", 0, 0.3343, 0.5]], "relaxed_in": "r²SCAN", "starting_structure": "a calculated one from the Alexandria database"}, "values": {"mean_charges_e": {"Zr": 1.72, "Rh": -0.8, "In": 0.61}, "charges_of_unlike_sites_e": {"Rh1": -0.85, "Rh2": -0.77, "In1": 0.63, "In2": 0.58, "In3": 0.64}, "mean_basin_volumes_Å3": {"Zr": 12.6, "Rh": 18.4, "In": 15.2}}, "ground_state": {"method": "r²SCAN", "program": "our DFT code", "energy_above_hull_meV_per_atom": 0, "magnetic_order": "none"}, "run_times": {"this_property": ["Our DFT code, r²SCAN single point with Bader charges (12 atoms, 432 k-points): 46 s on 4 vCPUs (AMD EPYC)."]}}